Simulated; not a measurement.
{"formula": "Na3U2NpS6", "space_group": "C2/m", "property": "electric field gradients and quadrupole couplings", "method": {"name": "r²SCAN", "program": "dft", "known_error": "In our tests on 74 crystals, none a known magnet or with a U, 83 quadrupole couplings lay typically 10% from the measured ones, but small ones can be far off, and in four salts with nearly degenerate d orbitals Fe's Mössbauer splittings were mostly 1.6 to 3 times too large."}, "notes": ["The gradients are for atoms at rest. Vzz is the tensor's principal value of largest size. A coupling is the size of eQVzz/h, for the isotope's tabulated quadrupole moment Q (Stone, IAEA, INDC(NDS)-0833, 2021). A site's number counts its element's sites in the structure's order.", "Spin–orbit coupling is left out, which can move the gradients at and beside U and Np. In our tests it moved some heavy elements' by next to nothing, and Bi's in Bi₂Se₃ by over half.", "The gradients are those of the magnetic state, whose order, uneven filling of the orbitals or slight distortion can give a site a gradient or an asymmetry that the structure's symmetry forbids. Where it makes a site's atoms differ, the largest is given. An NQR line leaves out the hyperfine field of that order, which would split it.", "The remaining notes are on the crystal's structure and ground state.", "A partly filled 5f shell has several states in r²SCAN, and a calculation can end in one that is up to 0.1 eV per atom above the lowest, with another gap and another ranking of the magnetic orders.", "The ground state's moments on uranium and neptunium are the spins alone, without the orbital moments that spin–orbit coupling brings. The real moments on uranium and neptunium, and their order, may be quite different, or they may vanish.", "r²SCAN puts the filled 5f levels of uranium and neptunium too high and the empty ones too low, which can close a gap.", "r²SCAN can give a metal moments that are too large, or that the real one lacks, and can choose the wrong order."], "caution": "Some of these results are doubtful; see the notes after them.", "values": {"sites": {"Na1": {"Vzz_1e21_V_per_m2": -0.09, "asymmetry": 0.4, "Vzz_axis": "at 49° to its shortest bond (to S)", "isotope": "23Na", "quadrupole_coupling_size_MHz": 0.218, "highest_NQR_line_MHz": 0.112}, "Na2": {"Vzz_1e21_V_per_m2": -0.08, "asymmetry": 0.14, "Vzz_axis": "at 48° to its shortest bond (to S)", "isotope": "23Na", "quadrupole_coupling_size_MHz": 0.206, "highest_NQR_line_MHz": 0.103}, "U": {"Vzz_1e21_V_per_m2": null}, "Np": {"Vzz_1e21_V_per_m2": null}, "S1": {"Vzz_1e21_V_per_m2": null}, "S2": {"Vzz_1e21_V_per_m2": 0.18, "asymmetry": 0.35, "isotope": "33S", "quadrupole_coupling_size_MHz": 0.31, "highest_NQR_line_MHz": 0.158}, "S3": {"Vzz_1e21_V_per_m2": null}}}, "structure": {"cell": {"a": 17.782, "b": 4.06, "c": 8.172, "beta": 103.71}, "sites": [["Na", "2a", 0, 0, 0], ["Na", "4i", 0.3337, 0, 0.6653], ["U", "4i", 0.3333, 0, 0.1666], ["Np", "2c", 0, 0, 0.5], ["S", "4i", 0.164, 0, 0.5925], ["S", "4i", 0.17, 0, 0.0758], ["S", "4i", 0.4962, 0, 0.2578]], "relaxed_in": "r²SCAN", "starting_structure": "a calculated one from the Alexandria database"}, "ground_state": {"method": "r²SCAN", "program": "dft", "energy_above_hull_meV_per_atom": 1, "magnetic_order": "antiferromagnetic", "kind_of_order_is_decided_in_this_method": false}, "notes_on_the_results": {"notes": ["In 10²¹ V/m², Vzz comes out as +5.48 (asymmetry 0.11) at U and +9.56 (asymmetry 0.31) at Np. That isn't given as a value, since the f shell may be partly filled, and this calculation can't be relied on for which of its orbitals are filled.", "In 10²¹ V/m², Vzz comes out as +0.26 (asymmetry 0.09) at S1 and −0.2 (asymmetry 0.54) at S3. That isn't given as a value, since it changes much with the k-points.", "At Na1, a coarser mesh of k-points changes the gradient by 27%.", "At S2, a coarser mesh of k-points may change the gradient by up to a quarter, or by 0.04 × 10²¹ V/m² where it is small.", "The remaining notes are on the crystal's structure and ground state.", "The magnetic order is undecided, since the lowest states are too close to rank with confidence.", "The ground state's bands, in r²SCAN, touch or overlap only slightly, and that functional can close a real gap.", "Spin–orbit coupling takes the ground state's density of states at the Fermi level from 0.09 to 0.12 per eV per atom."]}, "run_times": {"this_property": ["r²SCAN single point with electric field gradients, with its SCF unconverged (24 atoms, 400 k-points, spin-polarised): 5.5 min on 16 vCPUs (AMD EPYC).", "r²SCAN single point with electric field gradients, 2 runs (24 atoms, spin-polarised): 10 min (400 k-points) and 28 min (144 k-points) on 16 vCPUs (Intel Xeon).", "Together these used 11 vCPU-hours."]}}